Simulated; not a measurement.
{"material": "amorphous Hf₆₅Mg₁₈Al₁₇ oxide", "nominal_atomic_percent": {"Al": 6.22, "Hf": 23.77, "Mg": 6.58, "O": 63.44}, "how_its_cells_were_made": "The learned potential PET-MAD-S 1.6 cooled 6 melts of about 98 atoms (starting temperature 4100 to 4500 K) at 90 to 99 K/ps, with its pressure corrected to DFT's, to 45% of their starting temperature, and then to 300 K in a few ps. VASP, in r²SCAN+rVV10 without spin, then relaxed each glass's atoms and volume at 0 K. Springs kept the hot anions from pairing. So fast a quench leaves more disorder than a real glass has, and the composition may really crystallise or unmix.", "cell": "Number 5 of 6. One cell's values scatter about the glass's.", "atoms_in_the_cell": {"Al": 6, "Hf": 24, "Mg": 7, "O": 64}, "structure": {"method": "A learned potential's quench, last relaxed in r²SCAN+rVV10 by our DFT code.", "cubic_cell_side_angstrom": 10.512, "positions_angstrom": {"Al": [[2.34, 0.36, 1.72], [10.29, 0.44, 0.35], [0.83, 6.81, 7.7], [5.54, 3.83, 7.41], [0.24, 9.26, 2.94], [2.01, 8.87, 10.05]], "Hf": [[9.24, 7.0, 5.34], [3.98, 8.99, 7.31], [5.14, 3.77, 0.57], [0.25, 6.33, 0.37], [1.94, 3.88, 1.71], [7.94, 3.89, 5.16], [8.44, 1.04, 3.53], [7.37, 5.99, 2.66], [4.63, 6.12, 4.8], [1.41, 3.66, 9.08], [3.69, 1.12, 9.58], [0.7, 2.19, 4.04], [8.29, 9.0, 1.09], [3.75, 5.86, 8.72], [7.59, 1.23, 9.87], [4.85, 3.02, 4.07], [8.8, 3.46, 1.13], [3.61, 6.64, 1.84], [6.49, 9.13, 4.56], [3.21, 1.39, 6.42], [5.72, 0.47, 1.73], [8.57, 4.53, 8.39], [8.85, 9.37, 7.92], [6.69, 6.99, 7.39]], "Mg": [[0.58, 9.52, 5.83], [6.32, 0.97, 6.56], [1.21, 6.29, 3.91], [6.28, 7.09, 10.1], [10.25, 1.84, 6.88], [1.83, 4.38, 5.8], [3.45, 9.91, 4.25]], "O": [[5.01, 10.11, 5.76], [9.39, 2.5, 5.23], [2.9, 2.87, 0.1], [7.59, 0.52, 8.01], [4.62, 0.6, 7.87], [1.54, 5.99, 1.95], [8.88, 5.29, 4.04], [6.97, 5.63, 8.89], [5.12, 5.48, 6.91], [0.58, 5.93, 5.89], [10.38, 0.23, 4.26], [10.17, 3.24, 8.12], [6.88, 2.4, 4.2], [9.59, 2.64, 2.79], [7.56, 1.62, 1.58], [1.28, 4.09, 3.7], [7.57, 0.16, 5.17], [4.94, 2.58, 6.25], [9.14, 9.97, 9.94], [10.26, 5.69, 8.81], [10.22, 8.01, 6.97], [4.77, 5.9, 0.15], [9.57, 1.9, 10.43], [6.81, 4.3, 1.61], [6.21, 4.81, 4.37], [3.83, 4.51, 2.09], [1.42, 10.45, 0.24], [1.45, 2.38, 5.92], [3.06, 7.0, 3.89], [7.25, 3.38, 7.08], [5.38, 6.69, 2.93], [3.61, 4.41, 4.9], [6.68, 10.01, 0.21], [5.03, 7.63, 8.53], [7.74, 3.33, 9.81], [10.32, 0.03, 7.29], [0.34, 4.04, 0.45], [7.75, 7.55, 3.99], [7.22, 7.39, 1.21], [2.2, 5.43, 10.06], [5.04, 9.74, 3.18], [3.04, 9.7, 8.94], [7.83, 8.37, 6.33], [4.72, 3.93, 8.95], [3.86, 0.25, 0.93], [2.34, 4.69, 7.66], [7.44, 9.87, 2.76], [7.65, 8.04, 8.9], [4.97, 2.32, 2.19], [9.75, 10.44, 1.95], [5.57, 1.81, 10.23], [1.62, 1.88, 2.23], [3.0, 8.06, 0.69], [2.34, 1.94, 8.27], [2.64, 7.31, 7.55], [0.13, 8.06, 4.24], [3.41, 1.53, 4.37], [5.34, 7.72, 5.83], [2.51, 9.94, 6.08], [9.04, 5.51, 1.25], [0.77, 7.81, 9.45], [8.21, 5.65, 6.57], [10.16, 8.04, 1.51], [1.97, 9.71, 2.93]]}}, "density": {"method": "The volume that VASP's r²SCAN+rVV10 gave after the learned potential's quench.", "known_error": "It was 4% from the measured density (root mean square) in 45 oxide glasses and dense films.", "g_per_cm3": 8.06}, "thermal_conductivity": {"method": "Calculated by the harmonic theory of Allen and Feldman, in r²SCAN+rVV10 without spin, by our plane-wave PAW DFT code. That relaxed the cell's atoms again at its volume, to 0.003 eV/Å, and found its force constants by perturbation theory, at 500 eV and Γ. They were interpolated to 4×4×4 wavevectors, with the long-ranged forces of the Born charges. A mode's diffusivity sums its couplings to the others by the heat flux, and we gave that sum's delta function a Gaussian's standard deviation of 1.2 meV, which is four spacings of the lower half of the modes. The modes have Bose–Einstein statistics, and the structure is frozen at every temperature. Anharmonicity, the long free paths of sound waves, any electrons' heat and a film's interfaces are left out.", "known_error": "It usually reads low, and it failed its check on films. For about 55 bulk oxide glasses at room temperature, it gave a median 0.8 of the measured value, and 0.65 to 1.1 for eight in ten. About a quarter of those were measured as diffusivities, which we multiplied by our own heat capacities. For 19 oxide and nitride films the median was 0.8 too, but that range was 0.5 to 1.6, and it predicted the changes between one laboratory's films no better than assuming none. In–Zn and In–Ga–Zn oxides read 0.45 to 0.75, and no oxide of Hf or Zr could be checked. Other temperatures are nearly unchecked, and the cold values can be much lower still, as Si₃N₄'s was at 100 K.", "at_300_k_w_per_m_k": 0.855, "along_x_y_and_z_at_300_k_w_per_m_k": [0.81, 0.862, 0.892], "by_temperature_w_per_m_k": {"100 K": 0.375, "150 K": 0.549, "200 K": 0.685, "250 K": 0.784, "300 K": 0.855, "400 K": 0.943, "500 K": 0.991, "600 K": 1.02}}, "dielectric_response": {"method": "Perturbation theory in r²SCAN+rVV10 by our DFT code, on a shifted 2×2×2 mesh, with the ions' part from the harmonic modes at Γ. One soft mode can dominate that part in a cell.", "known_error": "These weren't themselves checked against measurements. In 356 oxide cells both constants were a median 2% above those of a method in VASP, whose static constant erred by about 25% against measured oxides. That one was 1.6 to 1.8 times too high for five of nine films with much La or Zr, and only 0.4 to 0.6 of the four highest measured constants, those of Nb₂O₅, SrTa₂O₆, LaLuO₃ and a bismuth borate.", "electronic_dielectric_constant": 4.02, "static_dielectric_constant": 16.3, "mean_born_charges_e": {"Al": 2.99, "Hf": 4.78, "Mg": 2.19, "O": -2.31}}, "run_times": ["r²SCAN+rVV10 relaxation, perturbation theory with a field and Allen–Feldman sums in our DFT code (101 atoms): 736 s on 16 vCPUs (AMD EPYC)."]}